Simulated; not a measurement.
{"film": "amorphous In–Ga–Zn oxide (In:Ga:Zn = 5:1:6)", "defect": "an oxygen vacancy", "method": "Plane-wave PAW DFT in VASP 6.6.1, with the potentials In_d, Ga_d_GW, Zn, O and H, at 450 eV, in a periodic amorphous cell of about 72 metal atoms, made self-consistent at the one k-point (¼, ¼, ¼). Each run begins with a rough one in PBEsol, which in a charged cell gives a BRMIX warning, as it starts from neutral atoms. Every run is a single point at a structure that r²SCAN relaxed in our DFT code, in a cell that a learned potential had quenched. A defect's structure is a minimum from a search about one site. It needn't be the lowest there, nor its charge the stable one. The cell has one defect for about 100 O, and a uniform background cancels any charge. Its O are matched to the perfect film's by the least movement, which also names any vacant site, and a distance from the defect is from the nearest of that site and its H. r²SCAN and LAK are meta-GGAs, and HSE06 is a screened hybrid. A quadrupole coupling, as NMR sees it, is C_Q = eQV_zz/h, where V_zz is the largest principal value in size of the electric field gradient at the nucleus, with the atoms at rest and no spin. η is that tensor's asymmetry, from 0 to 1, and near 1 the sign of C_Q means little. Q is 2.85783 for ²H, −25.58 for ¹⁷O, 772 for ¹¹⁵In, 107 for ⁷¹Ga and 122 for ⁶⁷Zn, in mb (Pyykkö, Mol. Phys. 116, 1328, 2018), the last good to 8%. The cores are frozen, so their polarisation is left out. The atoms described are any H, any hydroxyl's O, the nearest metal to any H on metal and, where electrons are trapped, the nearby metal or pair of metals whose spheres gain most s electrons in r²SCAN. Beside an H, those must also match the metals that hold the electrons in our DFT code. If that leaves no O or no metal, the most changed one is added, which is that within 4 Å whose 1s level the defect moves most, up or down. In, Ga and Zn count as bonded to O within 2.65, 2.35 and 2.5 Å, and to H within 2.45, 2.2 and 2.25, and H to O within 1.3.", "film's_making": "The film is modelled by 7 cubic, periodic and stoichiometric cells of 162 atoms, with no surface and no hydrogen of their own. A learned potential cooled each from a melt, at 10 K/ps from 1,900 to 700 K, at no pressure. 1 more of this film's cells was dropped for beginning to crystallise. r²SCAN relaxed the cells to zero pressure, though a cube keeps a shear stress of about 1 GPa, and aged them: it put a vacancy (neutral, and +2) or a proton at each O, or a hydride beside each metal atom, relaxed, undid that and relaxed again, and kept any form that was over 0.04 eV lower with no O–O or metal–metal bond. A wider search can still find lower ones. A sputtered or ALD film isn't made so, and its structure may differ.", "known_errors": "Against PySCF's r²SCAN with all electrons in 11 small molecules, the gradients at In, Ga and Zn were on average 10 to 12% too small with the usual potentials, and 2 to 4% with semicore ones, which free the next s and p shells. With either they were about 4% too small at O, and 3% too large at H. In four cells of amorphous InGaZnO₄, semicore potentials raised In's by 10%, Ga's by 9% and Zn's by 4%. No value here is corrected for that. In five defects' cells with the usual potentials, a cutoff of 600 eV or four k-points moved an element's in r²SCAN by under 1% on average. No larger cell was tried, and no second code has repeated a film.", "lab_check": "Against seven measured couplings of Zn, Ga and O in crystalline oxides and hydroxides, r²SCAN's median miss was 20%, which misses our bar of 15%, LAK's 20% and HSE06's 18%. r²SCAN's were 20 to 26% too small at three Ga, 43% at the one Zn, and up to 17% too large at three O. With semicore potentials, which we tried afterwards, its median miss was 18%. We found none at In or H, or in a film.", "series": "Quadrupole couplings: oxygen vacancies in amorphous In–Ga–Zn oxide (In:Ga:Zn = 5:1:6)", "cell": {"name": "cell 6, site 82", "atoms_with_no_defect": "In30 Ga6 Zn36 O90", "side_Å": 12.75, "film's_density_g/cm³": 6.14}, "charge": "+2", "metals_about_the_vacant_site_in_the_perfect_film": "InZn3", "atoms_within_4_Å_of_the_defect_or_described_below,_by_their_numbers_in_this_cell,_xyz_in_Å": "the vacant site: 0.00 0.00 0.00; O 114: -0.83 1.75 0.74; Zn 54: -0.34 0.51 2.15; In 26: -1.68 1.21 -1.00; Zn 40: 2.20 0.24 -0.75; O 98: -0.59 -1.44 2.14; Zn 44: -0.22 -2.77 0.76; O 80: 1.94 -0.36 -2.52; O 130: -3.19 -0.33 -0.21; O 155: 1.42 1.25 2.67; O 156: 2.59 2.05 -0.44; O 74: -1.94 0.17 -2.74; O 133: 3.25 -0.86 0.29; O 83: -0.07 2.12 -2.66; O 138: -1.84 -3.06 -0.07; Zn 64: 2.63 2.19 1.43; In 11: -2.91 -1.87 1.35; In 29: 0.10 0.21 -3.74; Zn 67: 1.44 3.04 -1.75; Ga 30: 2.90 -2.36 1.21; O 145: 1.45 -3.50 1.05; Zn 41: -2.36 2.92 1.18", "about_this_form": ["The film doesn't go back once this defect is undone, so its changes include a lasting rearrangement."], "nuclei": [{"nucleus": "¹⁷O of atom 145", "is": "the most changed O within 4 Å", "neighbours_(and_how_many_O_each_metal_has)": "Zn at 1.85 Å (3 O), Ga at 1.85 Å (4 O), Zn at 2.00 Å (4 O), Zn at 2.40 Å (4 O)", "from_the_defect_Å": 3.93, "in_the_perfect_film": "Ga at 1.81 Å (4 O), Zn at 1.89 Å (4 O), Zn at 1.94 Å (4 O)", "moved_from_there_Å": 0.57, "in_the_perfect_film_in_r²SCAN": {"C_Q_MHz": 3.91, "η": 0.56}, "C_Q_MHz": {"r²SCAN": -3.22, "LAK": -3.11, "HSE06": -3.35}, "η": {"r²SCAN": 0.4, "LAK": 0.45, "HSE06": 0.36}}, {"nucleus": "⁶⁷Zn of atom 40", "is": "the most changed metal within 4 Å", "neighbours": "O at 1.84, 1.88 and 1.89 Å; nearest metal Zn at 2.94 Å", "from_the_defect_Å": 2.34, "in_the_perfect_film": "O at 1.91, 1.97, 1.98 and 1.98 Å; nearest metal Zn at 2.91 Å", "moved_from_there_Å": 0.36, "in_the_perfect_film_in_r²SCAN": {"C_Q_MHz": -7.9, "η": 0.29}, "C_Q_MHz": {"r²SCAN": 56.9, "LAK": 57.8, "HSE06": 57.5}, "η": {"r²SCAN": 0.06, "LAK": 0.06, "HSE06": 0.06}}], "other_atoms_within_4_Å": {"columns": "the atom (and its neighbours), its distance from the defect in Å, C_Q in MHz in the perfect film in r²SCAN, the same here in r²SCAN, LAK and HSE06, and η here in r²SCAN", "rows": ["O 114 (InZn2) 2.08 3.51 4.29 4.03 4.47 0.65", "Zn 54 (4 O) 2.24 29.4 -7.8 -8.0 -8.3 0.17", "In 26 (5 O) 2.31 284 -395 -390 -421 0.51", "O 98 (In2Zn2) 2.64 -3.39 2.83 2.57 2.99 0.36", "Zn 44 (3 O, was 4 O) 2.88 17.4 55.1 55.9 56.1 0.47", "O 80 (In2GaZn) 3.20 2.21 -1.65 -1.66 -1.63 0.84", "O 130 (In3Zn) 3.21 1.48 -1.37 -1.20 -1.58 0.46", "O 155 (InZn3) 3.27 -1.72 -2.25 -2.20 -2.39 0.42", "O 156 (Zn4) 3.33 2.59 1.58 -1.53 1.58 0.97", "O 74 (In4) 3.36 1.89 -1.68 -1.57 -1.74 0.59", "O 133 (GaZn2) 3.37 4.33 5.02 4.76 5.17 0.59", "O 83 (In2Zn2) 3.40 2.31 2.38 2.28 2.44 0.41", "O 138 (In2Zn) 3.57 4.17 4.27 3.82 4.53 0.64", "Zn 64 (4 O) 3.71 -22.5 -21.1 -21.4 -22.2 0.62", "In 11 (6 O) 3.72 -199 195 193 204 0.68", "In 29 (6 O) 3.74 -153 147 -146 156 0.99", "Zn 67 (4 O) 3.79 15.9 17.0 17.5 17.3 0.17", "Ga 30 (4 O) 3.93 19.2 -16.6 -16.7 -17.4 0.71", "Zn 41 (4 O) 3.94 30.2 -19.5 -19.8 -20.7 0.27"]}, "run_times": ["r²SCAN ground state, with core levels and field gradients, in VASP, 2 runs (161 to 162 atoms): 634 to 731 s each on 16 vCPUs (AMD EPYC, Intel Xeon).", "LAK ground state, with core levels and field gradients, in VASP (161 atoms): 552 s on 16 vCPUs (AMD EPYC).", "HSE06 ground state, with core levels and field gradients, in VASP (161 atoms): 3,738 s on 16 vCPUs (Intel Xeon)."]}